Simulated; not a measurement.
{"formula": "FeCuZn", "space_group": "I4mm", "property": "relaxed structure and formation energy", "method": {"name": "r²SCAN", "program": "dft", "known_error": "On magnetic metals in our tests, it missed measured formation enthalpies by 0.08 eV per atom and volumes by 2% on average. Its competing phases and elements may have used any of our builds. Put on one zero, their energies agreed within 0.13 meV per atom in nine of ten, but about one magnetic run in fifty ended in another state."}, "notes": ["A learned potential took the relaxation's first steps, and DFT finished it. No distortion of lower symmetry was looked for, except any that an order of spins or orbitals brings, so the crystal may be unstable against one.", "The hull is built from a list of measured and predicted phases of these elements, in the same method. Most of those were relaxed by a learned potential and then loosely by DFT, which in a few left the potential's cell as it was.", "In our tests the cohesive energies of 22 transition metals missed by 0.4 eV per atom on average, and a compound carries its elements' errors in proportion.", "The states at the Fermi level are averaged over about 0.1 eV.", "The formation energy is relative to ferromagnetic bcc Fe, fcc Cu and hcp Zn.", "Our list of phases has no other structure of this formula, so none was compared.", "r²SCAN puts the magnetic metals Cr, Fe and Co too low in energy beside many of their compounds, so one that has been made can seem unstable, most of all where that element is among its competing phases. In our tests, the formation energies of CoSb, Co₂P, Zr₂Co, HfCo₂, FeGe, FeSi and Cr₃Si lay about 0.1 to 0.2 eV per atom above measured ones, but those of Pt's alloys with Cr or Fe (CrPt₃, FePt, FePt₃ and Fe₃Pt) lay about as far below.", "r²SCAN can give a metal moments that are too large, or that the real one lacks, and can choose the wrong order."], "values": {"formation_energy_eV_per_atom": 0.018, "energy_above_hull_meV_per_atom": 91, "cohesive_energy_eV_per_atom": 3.33, "band_gap_eV": 0.0, "states_at_fermi_level_per_eV_per_atom": 0.44, "unenhanced_sommerfeld_coefficient_mJ_per_K2_per_mol_of_atoms": 1.03, "density_g_per_cm3": 8.32, "volume_Å3_per_atom": 12.29, "magnetic_order": "ferromagnetic", "kind_of_order_is_decided_in_this_method": true, "net_moment_μB_per_formula_unit": 2.73, "dimensions_of_bonding": 3, "is_polar": true, "nearest_neighbours_Å": {"Fe–Cu": 2.57, "Cu–Zn": 2.58}, "neighbours": {"Fe": "4 Cu at 2.57 Å, 4 Fe at 2.59 Å and 4 Zn at 2.62 Å [cuboctahedron]", "Cu": "4 Fe at 2.57 Å, 4 Zn at 2.58 Å and 4 Cu at 2.59 Å [cuboctahedron]", "Zn": "4 Cu at 2.58 Å, 4 Zn at 2.59 Å and 4 Fe at 2.62 Å [cuboctahedron]"}, "lowest_mixture_of_other_formulas": [{"formula": "Cu5Zn8", "space_group": "I-43m", "share_of_atoms": 0.456, "formation_energy_eV_per_atom": -0.126, "structure_is_from": "the Materials Project"}, {"formula": "Fe", "share_of_atoms": 0.333}, {"formula": "Cu3Zn", "space_group": "Pm-3m", "share_of_atoms": 0.21, "formation_energy_eV_per_atom": -0.076, "structure_is_by_analogy": true}], "energy_above_that_mixture_meV_per_atom": 91}, "structure": {"cell": {"a": 2.589, "c": 11.003}, "sites": [["Fe", "2a", 0, 0, 0], ["Cu", "2a", 0, 0, 0.3363], ["Zn", "2a", 0, 0, 0.6709]], "relaxed_in": "r²SCAN", "before_relaxation": {"source": "a calculated one from the Alexandria database", "space_group": "I4mm", "cell": {"a": 2.609, "c": 11.029}, "sites": [["Fe", "2a", 0, 0, 0], ["Cu", "2a", 0, 0, 0.338], ["Zn", "2a", 0, 0, 0.6685]]}}, "run_times": {"relaxation_and_ground_state": ["The learned potential PET-OMat, first guess at the structure, which DFT may not use (3 atoms): 15 s on 4 vCPUs (AMD EPYC).", "r²SCAN single point, 10 runs: from 6 s (3 atoms, 1,125 k-points, light settings) to 61 s (12 atoms, 288 k-points, spin-polarised, light settings) on 4 vCPUs (Intel Xeon), summing to 4.0 min.", "r²SCAN single point, 3 runs (spin-polarised): from 27 s (6 atoms, 3,200 k-points) to 57 s (12 atoms, 400 k-points, light settings) on 16 vCPUs (Intel Xeon), summing to 2.0 min.", "r²SCAN relaxation (3 atoms, 1,125 k-points, spin-polarised, 5 steps): 23 s on 4 vCPUs (Intel Xeon).", "r²SCAN relaxation, 5 runs (spin-polarised): from 11 s (6 atoms, 512 k-points, 6 steps) to 29 s (3 atoms, 6,400 k-points, 5 steps) on 16 vCPUs (Intel Xeon), summing to 99 s.", "r²SCAN single point (6 atoms, 512 k-points, spin-polarised, light settings): 77 s on 4 vCPUs (Intel Xeon).", "r²SCAN single point with band energies (3 atoms, 6,400 k-points, bands at 460 k-points, spin-polarised): 23 s on 16 vCPUs (Intel Xeon).", "Together these used 88 vCPU-minutes."]}}